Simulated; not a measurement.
{"material": "amorphous SiO₂/largely crystalline HfO₂ with an oxide layer of 75% Sm and 25% Al", "family": "dipole layers between amorphous silica and largely crystalline hafnia", "design": {"dopant": "Sm", "codopant": "Al", "share": 25}, "added_cations_1e14_per_cm2": {"Al": 1.81, "Sm": 5.44}, "method": "Learned potentials made this structure. NEP89 quenched the two films, and PET-MAD relaxed them, and then, with every mass set to 25 u, melted the middle of the stack at 5000 K, held it at 3200 K for 4.5 ps, cooled it to 1400 K in 9 ps and then to 100 K, and relaxed it. r²SCAN in our DFT code at 500 eV (PAW, Γ point, dipole correction) then relaxed it for up to 12 steps, towards 0.12 eV/Å. Atoms tagged 0 stayed where the potentials put them, and those tagged 2 moved as one body. The undoped stacks' and crystalline oxides' values were calculated beforehand in our DFT code, with the same PAW files. A threshold shift is the vacuum step of a blank, which is the same stack with a layer of HfO₂, less this stack's. The learned potential is poor for open 4f shells, so it melted Y in place of Sm, and only the DFT relaxation tells the two apart. There Sm is trivalent, with its 4f electrons held in the core, so their levels are left out of the gap.", "check_against_measurements": "This method missed its check: for six elements, differences between mean shifts were 0.32 V off, where 0.25 was allowed and predicting no change gives 0.44. That supports a large change's direction, and not its size. The other quantities are unchecked. Measured with Al alone, in other stacks: +40 mV for each 10¹⁴/cm² (Suarez-Segovia et al., IEEE Electron Device Letters), and +0.12 V for 0.56 nm of its oxide (Zheng et al., IEEE Transactions on Electron Devices, 2022). No measured shift was compared for Sm.", "limits": "There is no silicon channel, gate metal or fixed charge, and the layer was put at the interface by hand. The potentials have no explicit long-range electrostatics. PET-MAD's energies favour large dipoles more than r²SCAN's do, so it probably exaggerates differences between layers. The slab's free faces can set its gap. The melt's height is fixed by an assumed volume for each oxide, which the added thickness mostly repeats.", "note": "This is one small glass. Its step scatters from glass to glass by 0.6 to 1.2 V, depending on the layer, so only the mean of many is a prediction. A state's shares are as our DFT code divides it among the atoms, and another division would give other shares.", "caution": "Some of these results are doubtful; see the notes after them.", "zero_of_the_shifts": "The blank only adds HfO₂ to HfO₂, which should shift nothing, yet its vacuum step lies 0.26 ± 0.05 V from that of the stack with no layer, for an unknown cause. So the zero of these shifts is unsure by about that much, and those from the blank were mostly more negative than the measured ones.", "threshold_shift_of_all_cells_V": {"mean": -0.41, "standard_error": 0.08, "cells": 128, "mean_from_the_stack_with_no_layer": -0.145}, "r2SCAN": {"vacuum_step_hafnia_less_silica_eV": -0.475, "slab_gap_eV": 4.27, "highest_filled_state_shares": {"O": 0.94, "Si": 0.0, "Hf": 0.04, "Sm": 0.02, "Al": 0.0}, "lowest_empty_state_shares": {"O": 0.39, "Si": 0.0, "Hf": 0.6, "Sm": 0.0, "Al": 0.0}, "threshold_shift_V": -1.07, "largest_force_left_eV_per_angstrom": 0.066, "dopants": {"Al": {"effective_coordination_number": 4.39, "oxygen_bond_angstrom": 1.815, "share_of_its_oxygens_on_Si": 0.44, "share_of_its_oxygens_on_Hf": 0.44}, "Sm": {"effective_coordination_number": 5.05, "oxygen_bond_angstrom": 2.315, "share_of_its_oxygens_on_Si": 0.69, "share_of_its_oxygens_on_Hf": 0.38}}, "Si_O_Si_bridges": 38, "oxygens_on_one_Si": 20, "O_O_bonds": 0}, "structure_from_the_learned_potentials": {"cell_angstrom": [10.5, 10.5, 29.0], "elements": "O Si Si Si O O O Si O O O O O O O Si O O Si Si O O Si O O Si O O Si O Si O Si O Si O O O Si O O O O O Si Si O O O Si O O O O Si O O Si O O O O O Si O Si O Si Si Si O O O O O Hf O Hf O O Hf Hf Hf Hf Hf O O O Hf O O O O Hf O Hf O O O O O O O O O O O O O Hf O Hf Hf O Hf Hf O O O O Hf Hf O O O Hf O O Hf O Hf Hf Hf O O O Hf O O O O Hf O O O Sm Sm O O O O O Sm O Al Sm O Sm Al O O Sm O O", "tags": "11101010011010101100010010001110100001111110111101101010100001010011101011112111111121212122222122121222122212212221111121112221112222112212212111111111111111111111", "positions_angstrom": [[1.223, 7.43, 13.832], [6.364, 9.432, 10.38], [2.389, 5.913, 11.003], [6.634, 8.382, 7.409], [4.292, 4.479, 17.908], [3.826, 2.789, 8.724], [6.218, 0.447, 10.814], [9.465, 2.589, 8.177], [0.504, 2.255, 7.713], [9.185, 8.536, 13.251], [3.478, 6.842, 11.857], [0.215, 10.23, 7.67], [7.531, 8.661, 11.229], [9.564, 5.928, 5.989], [3.608, 4.275, 13.797], [0.152, 10.073, 6.035], [10.306, 2.273, 12.143], [7.58, 3.994, 11.328], [8.408, 1.641, 5.74], [4.251, 2.934, 7.184], [5.741, 6.997, 7.411], [4.992, 8.571, 10.724], [5.97, 5.375, 7.332], [7.142, 5.053, 6.268], [5.917, 6.069, 11.035], [5.689, 0.572, 6.002], [8.088, 7.968, 6.866], [10.138, 7.206, 8.3], [10.134, 1.287, 10.795], [1.718, 2.626, 13.79], [6.421, 4.657, 10.423], [8.391, 1.663, 7.375], [3.715, 3.494, 10.169], [6.766, 9.087, 8.851], [2.854, 0.858, 6.048], [1.548, 0.157, 5.376], [4.211, 0.313, 5.332], [0.965, 0.836, 9.92], [10.434, 7.121, 9.879], [5.689, 6.174, 16.515], [5.243, 3.521, 10.768], [10.187, 8.473, 10.783], [1.426, 5.147, 12.026], [4.683, 4.481, 6.885], [8.99, 9.054, 11.751], [5.096, 7.275, 11.718], [6.583, 2.669, 14.56], [9.349, 2.299, 9.774], [3.076, 2.492, 6.123], [6.361, 7.656, 16.396], [1.568, 7.044, 10.167], [6.43, 4.784, 8.768], [9.612, 5.913, 10.473], [9.149, 4.119, 7.78], [6.423, 1.212, 15.329], [2.651, 0.53, 7.658], [3.207, 5.018, 9.935], [9.586, 7.378, 6.766], [9.504, 0.503, 5.341], [8.792, 3.213, 5.341], [6.974, 1.133, 5.151], [2.823, 2.908, 11.371], [6.045, 9.573, 6.496], [3.184, 2.908, 13.027], [5.433, 1.809, 7.039], [8.686, 4.574, 6.286], [9.154, 0.162, 11.4], [0.166, 0.101, 15.935], [0.647, 1.464, 13.389], [1.196, 0.878, 8.292], [7.92, 7.562, 15.968], [10.424, 8.464, 5.869], [9.814, 5.632, 19.16], [4.867, 5.11, 20.193], [5.092, 2.576, 20.18], [8.597, 6.856, 18.149], [10.216, 1.242, 22.034], [3.399, 3.672, 19.625], [5.021, 7.842, 20.157], [5.303, 8.659, 15.742], [1.171, 6.531, 18.108], [10.387, 3.833, 19.727], [10.135, 9.259, 19.787], [6.583, 9.424, 19.717], [6.716, 5.021, 23.422], [9.93, 5.509, 13.978], [4.968, 8.973, 23.787], [1.4, 10.318, 19.527], [4.968, 7.605, 22.316], [3.2, 7.354, 18.325], [3.212, 3.771, 21.836], [6.716, 6.489, 22.028], [10.22, 3.771, 21.839], [10.216, 5.02, 23.425], [3.214, 1.242, 22.031], [9.793, 7.366, 14.835], [4.963, 3.724, 23.787], [1.469, 8.97, 23.788], [5.144, 1.472, 16.362], [10.215, 6.49, 22.032], [6.455, 0.473, 18.394], [1.468, 3.723, 23.799], [1.465, 0.913, 23.849], [8.466, 0.916, 23.848], [1.693, 0.533, 16.352], [8.462, 6.168, 23.846], [6.723, 3.769, 21.839], [4.967, 0.914, 23.841], [7.045, 5.64, 18.845], [4.967, 2.355, 22.315], [6.724, 9.018, 21.833], [1.408, 1.318, 18.253], [1.465, 7.605, 22.313], [1.465, 6.166, 23.846], [8.467, 7.607, 22.314], [5.027, 6.34, 18.64], [3.446, 9.277, 13.986], [8.53, 10.5, 19.622], [6.206, 0.15, 14.071], [1.41, 7.801, 20.168], [10.216, 10.267, 23.419], [3.203, 8.976, 19.639], [3.305, 1.998, 18.343], [9.958, 0.305, 17.386], [3.218, 6.491, 22.032], [6.718, 10.27, 23.418], [10.218, 9.019, 21.832], [3.549, 9.865, 17.778], [6.62, 3.852, 19.725], [1.721, 4.828, 19.055], [1.465, 2.358, 22.323], [8.468, 2.359, 22.32], [3.215, 10.266, 23.418], [8.471, 3.725, 23.797], [4.738, 10.329, 19.888], [1.509, 2.563, 20.183], [3.215, 5.019, 23.423], [6.72, 1.241, 22.028], [9.989, 6.265, 16.694], [4.968, 6.167, 23.849], [8.47, 8.973, 23.789], [8.248, 1.413, 18.04], [3.215, 9.018, 21.831], [8.412, 7.936, 20.071], [5.63, 7.769, 13.131], [2.756, 8.767, 16.029], [6.212, 1.938, 12.36], [7.768, 0.91, 16.16], [4.27, 1.765, 13.098], [0.306, 9.037, 15.584], [10.262, 8.138, 18.2], [2.038, 6.563, 16.247], [5.54, 3.828, 16.262], [10.235, 1.072, 14.672], [4.671, 0.756, 18.1], [1.744, 5.392, 14.349], [7.005, 3.102, 17.832], [9.661, 4.573, 12.046], [5.199, 9.189, 14.06], [8.452, 2.89, 20.108], [6.544, 8.068, 18.023], [2.016, 8.758, 12.443], [1.202, 0.198, 12.627], [10.279, 2.596, 18.174]]}, "structure_after_r2SCAN": {"cell_angstrom": [10.5, 10.5, 29.0], "elements": "O Si Si Si O O O Si O O O O O O O Si O O Si Si O O Si O O Si O O Si O Si O Si O Si O O O Si O O O O O Si Si O O O Si O O O O Si O O Si O O O O O Si O Si O Si Si Si O O O O O Hf O Hf O O Hf Hf Hf Hf Hf O O O Hf O O O O Hf O Hf O O O O O O O O O O O O O Hf O Hf Hf O Hf Hf O O O O Hf Hf O O O Hf O O Hf O Hf Hf Hf O O O Hf O O O O Hf O O O Sm Sm O O O O O Sm O Al Sm O Sm Al O O Sm O O", "tags": "11101010011010101100010010001110100001111110111101101010100001010011101011112111111121212122222122121222122212212221111121112221112222112212212111111111111111111111", "positions_angstrom": [[1.422, 7.488, 13.654], [6.302, 9.494, 10.328], [2.403, 5.935, 10.959], [6.634, 8.382, 7.409], [4.542, 4.678, 17.59], [3.826, 2.789, 8.724], [6.067, 0.526, 10.565], [9.465, 2.589, 8.177], [0.504, 2.255, 7.713], [9.318, 8.622, 13.08], [3.587, 6.748, 11.787], [0.215, 10.23, 7.67], [7.493, 8.862, 11.244], [9.564, 5.928, 5.989], [3.857, 4.26, 13.832], [0.152, 10.073, 6.035], [10.463, 2.37, 12.1], [7.596, 4.004, 11.232], [8.408, 1.641, 5.74], [4.251, 2.934, 7.184], [5.741, 6.997, 7.411], [4.962, 8.606, 10.738], [5.97, 5.375, 7.332], [7.142, 5.053, 6.268], [6.051, 6.172, 10.937], [5.689, 0.572, 6.002], [8.088, 7.968, 6.866], [10.138, 7.206, 8.3], [10.218, 1.363, 10.806], [1.913, 2.681, 13.77], [6.439, 4.715, 10.389], [8.391, 1.663, 7.375], [3.716, 3.541, 10.144], [6.766, 9.087, 8.851], [2.854, 0.858, 6.048], [1.548, 0.157, 5.376], [4.211, 0.313, 5.332], [1.009, 0.854, 9.913], [10.421, 7.255, 9.876], [5.986, 6.345, 16.215], [5.225, 3.66, 10.754], [10.136, 8.708, 10.559], [1.484, 5.134, 11.971], [4.683, 4.481, 6.885], [9.004, 9.206, 11.645], [5.161, 7.276, 11.684], [6.994, 2.692, 14.318], [9.404, 2.352, 9.778], [3.076, 2.492, 6.123], [6.653, 7.822, 16.145], [1.558, 7.14, 10.223], [6.43, 4.784, 8.768], [9.549, 6.134, 10.543], [9.149, 4.119, 7.78], [6.795, 1.251, 15.105], [2.651, 0.53, 7.658], [3.126, 5.025, 9.829], [9.586, 7.378, 6.766], [9.504, 0.503, 5.341], [8.792, 3.213, 5.341], [6.974, 1.133, 5.151], [2.911, 2.927, 11.386], [6.045, 9.573, 6.496], [3.386, 2.922, 13.016], [5.433, 1.809, 7.039], [8.686, 4.574, 6.286], [9.131, 0.335, 11.412], [0.365, 0.215, 15.786], [0.802, 1.575, 13.338], [1.196, 0.878, 8.292], [8.209, 7.72, 15.725], [10.424, 8.464, 5.869], [10.149, 5.733, 18.878], [5.225, 5.218, 19.867], [5.438, 2.68, 19.814], [8.932, 6.957, 17.884], [10.573, 1.328, 21.683], [3.746, 3.814, 19.302], [5.365, 7.96, 19.845], [5.588, 8.855, 15.545], [1.514, 6.682, 17.923], [10.747, 3.924, 19.371], [10.446, 9.439, 19.437], [6.914, 9.549, 19.427], [7.073, 5.107, 23.071], [10.001, 5.619, 13.913], [5.324, 9.059, 23.436], [1.748, 10.439, 19.303], [5.325, 7.691, 21.965], [3.564, 7.548, 18.018], [3.569, 3.856, 21.486], [7.073, 6.575, 21.677], [10.576, 3.856, 21.488], [10.573, 5.105, 23.074], [3.571, 1.327, 21.68], [10.006, 7.511, 14.642], [5.32, 3.81, 23.436], [1.826, 9.056, 23.437], [5.482, 1.52, 16.072], [10.572, 6.575, 21.681], [6.784, 0.605, 18.122], [1.825, 3.809, 23.448], [1.822, 0.998, 23.498], [8.823, 1.002, 23.497], [1.914, 0.674, 16.05], [8.819, 6.254, 23.495], [7.08, 3.854, 21.488], [5.324, 1.0, 23.49], [7.374, 5.76, 18.515], [5.324, 2.441, 21.964], [7.08, 9.104, 21.482], [1.826, 1.416, 17.985], [1.822, 7.69, 21.963], [1.822, 6.252, 23.495], [8.824, 7.692, 21.963], [5.355, 6.478, 18.332], [3.732, 9.396, 13.685], [8.808, 10.637, 19.419], [6.551, 0.188, 13.833], [1.76, 7.882, 19.818], [10.573, 10.352, 23.068], [3.537, 9.126, 19.345], [3.672, 2.193, 17.972], [10.276, 0.343, 17.306], [3.575, 6.576, 21.681], [7.075, 10.356, 23.067], [10.575, 9.105, 21.481], [3.766, 10.13, 17.533], [6.963, 3.969, 19.373], [2.051, 4.954, 18.806], [1.822, 2.443, 21.972], [8.825, 2.445, 21.97], [3.572, 10.352, 23.067], [8.828, 3.81, 23.447], [5.076, 10.456, 19.59], [1.873, 2.654, 19.837], [3.572, 5.105, 23.072], [7.077, 1.327, 21.678], [10.345, 6.366, 16.433], [5.325, 6.252, 23.498], [8.826, 9.059, 23.438], [8.549, 1.544, 17.821], [3.572, 9.104, 21.48], [8.765, 8.049, 19.731], [5.772, 7.724, 13.076], [3.012, 8.905, 15.779], [6.467, 1.992, 12.146], [8.116, 0.904, 15.947], [4.49, 1.806, 13.05], [0.511, 9.186, 15.345], [10.601, 8.261, 17.9], [2.385, 6.68, 16.073], [5.676, 3.963, 15.813], [10.353, 1.233, 14.594], [5.019, 0.92, 17.835], [1.843, 5.385, 14.379], [7.29, 3.202, 17.509], [9.678, 4.63, 12.038], [5.469, 9.283, 13.846], [8.808, 2.967, 19.72], [6.855, 8.208, 17.753], [2.2, 8.87, 12.19], [1.284, 0.301, 12.546], [10.713, 2.725, 17.79]]}, "notes_on_the_results": {"known_limit": "Where our DFT code holds a lanthanide's 4f shell in the core, it uses pslibrary's PAW files with an added f projector. That projector was set by agreement with VASP, so a repeat in VASP isn't wholly independent. "}, "run_times": ["melt and quench of 2 cells with the learned potential PET-MAD, 64 runs (164 atoms): 2,030 to 4,439 s each on 4 vCPUs (AMD EPYC, Intel Xeon).", "r²SCAN relaxation in our DFT code, 128 runs (164 atoms): 111 to 1,265 s each on 16 vCPUs (AMD EPYC, Intel Xeon).", "HSE06 single point in our DFT code, 4 runs (164 atoms): 467 to 897 s each on 16 vCPUs (AMD EPYC, Intel Xeon)."]}